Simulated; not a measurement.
{"fragment": "CH3CH2O", "formula": "C2H5O", "covered_by": "tmm*, 3 in the cell, or 2.9 a nm²", "abbreviations": {"tmm": "trimethylenemethane, C4H6"}, "face": "Ru(0001)", "about": "Part of a network of reactions for the thermal atomic layer deposition of Ru on itself. The slab was cut from the crystal at rev-vdW-DF2's lattice (a = 2.711, c = 4.276 Å), and is 6.4 Å thick, with its lowest 50% of atoms held. In rev-vdW-DF2's tests of this slab with Cl, CO and an adatom, a finer k-mesh than the energies' moved an energy of adsorption by up to 0.01 eV (0.5%), a wider cell (where the site was the same) by 0.01 eV (0.6%), and more held layers by 0.07 eV (3.3%), where the percentages are of those energies' mean size.", "method": "Plane-wave PAW DFT in our DFT code. rev-vdW-DF2 made the structures and vibrations, from starts that learned potentials proposed, and r²SCAN+rVV10, optB88-vdW and RPBE are single points on those structures. optB88-vdW is close kin to rev-vdW-DF2, so their agreement shows little. RPBE has no dispersion, so it binds large fragments too weakly, to the slab and to each other. A star marks what is adsorbed. Energies are electronic, with no zero-point energy unless they say so. PET-MAD ran with D3 dispersion. The slab is Ru64, with its lowest 32 atoms held, in a cell of 1.02 nm² by 25 Å, with a dipole correction. Its k-mesh is 2×2 shifted for structures and 3×3 shifted for energies, which are extrapolated from a Gaussian smearing of 0.2 eV. Each energy had a search for lower electronic states. rev-vdW-DF2's also tested for a magnet, and the other methods have spin only where it found one. In a bond or a structure the slab's atoms are marked (s) and the layer's (l), and z is from the slab's highest atom under the layer alone. Atoms count as bonded within 1.22 times the sum of their covalent radii plus 0.1 Å, and hollows of different stacking aren't told apart. Wavenumbers are with the slab held still, so by the reduced mass the stretch of a bond to one of its atoms is too low, by up to about half where that atom is much the lighter. The layer is held still too, so the stretch of a heavy atom's bond to one of its light atoms can be several times too low. The layer's copies are spectators, and whatever the equation names is added to them. Every structure has that same count, which stay whole on the slab but are arranged anew, and its energy is taken against the layer alone, as its own search arranged it, which needn't be the lowest way. What is added can squeeze the spectators into the rest of a small cell, which can cost more than on a wide face at this coverage. Only a metal atom that is added, bare or in a complex, may bond to spectators, and not if one of its ligands is their like. Any other bond to one counts as another species, and so as another step. Whether such a layer would form, or last at a process's temperature, isn't tested here.", "the_layer_alone_in_rev-vdW-DF2": {"copies_by_their_bonds": {"C to 1 Ru (×3)": 2, "C to 1 Ru (×4)": 1}}, "known_errors": ["Against 9 binding energies of H, O and small molecules on Ru, Rh and Ir, derived from measurements, the mean absolute error was 0.33 eV (29% of the mean size) in rev-vdW-DF2, 0.49 (43%) in r²SCAN+rVV10, 0.33 (29%) in optB88-vdW and 0.29 (25%) in RPBE. In rev-vdW-DF2, all of them were too strong. RPBE's error is mostly that of NH₃ and two alkanes, which it binds too weakly or not at all. In rev-vdW-DF2, 7 differences between them of over 0.2 eV (0.61 on average) were 25% off, and 100% had the right sign. So rev-vdW-DF2 missed our pass mark (0.2 eV and 25%, with differences under 50% off and 85% right in sign). Trends between faces are barely tested. No measured case had a halogen, a precursor or a large ligand, or was on Mo or a compound.", "That check is of clean faces. Among spectators only two values were checked, water's binding among O on Ru and CO's barrier to burning among O on Rh (with 0.44 of a layer, against the measured 0.5), and the mean absolute error was 0.18 eV (20% of the mean size) in rev-vdW-DF2, 0.33 (37%) in r²SCAN+rVV10, 0.18 (21%) in optB88-vdW and 0.27 (30%) in RPBE. These are too few for a pass.", "A lower arrangement may exist. A fragment that is no step's reactant has seldom had such a start.", "Of 161 random states and tops on covered faces, a search twice as long from another seed found one lower by over 0.1 eV for 29 (18%), by 1.12 eV at most, and only a higher one for 25. It found one for 1 of the 2 that had none.", "In 14 random cases with no spin in the narrower cells, VASP's r²SCAN+rVV10 gave the saddles' heights over their two ends within 0.008 eV of this program's on average (1.0% of their mean size), and 0.04 eV at worst."], "search": "The learned potential PET-MAD relaxed 72 starts, and then 32 changes to the lowest. Some were set aside, as it bonded to a spectator (3 starts); a spectator broke up (2 starts). Another learned potential relaxed the lowest again. DFT relaxed 5 of the proposed structures.", "reaction": "2 CH4(g) + H2O(g) → CH3CH2O* + 2.5 H2(g)", "its_energy_eV": {"covered": {"rev-vdW-DF2": 1.35, "r²SCAN+rVV10": 1.35, "optB88-vdW": 1.24, "RPBE": 2.91, "range": "1.67 eV, 98% of their mean size (0.11 eV without RPBE)", "signs": "agree"}, "clean": {"rev-vdW-DF2": 0.7, "r²SCAN+rVV10": 0.72, "optB88-vdW": 0.62, "RPBE": 1.83}}, "rise_from_the_clean_face_eV": {"rev-vdW-DF2": 0.64, "r²SCAN+rVV10": 0.63, "optB88-vdW": 0.62, "RPBE": 1.08, "range": "0.46 eV, 62% of their mean size (0.02 eV without RPBE)", "signs": "agree"}, "in_rev-vdW-DF2": {"bonded": "O to 2 Ru", "bonded_on_the_clean_face": "O to 3 Ru", "bonds_to_the_slab_Å": {"O8–Ru(s)": [2.15, 2.2]}, "own_bonds_Å": {"C1–H2": 1.1, "C1–H3": 1.1, "C1–H4": 1.1, "C1–C5": 1.52, "C5–H6": 1.11, "C5–H7": 1.1, "C5–O8": 1.43}, "bader_charge_e": -0.53, "bader_charges_e": {"C1": 0.02, "H2": 0.0, "H3": 0.0, "H4": 0.0, "C5": 0.49, "H6": -0.02, "H7": -0.0, "O8": -1.03}, "work_function_eV": {"the_layer_alone": 4.04, "with_it": 3.91}, "wavenumbers_cm-1": "96 105 178 210 215 267 329 480 782 851 1005 1067 1113 1241 1323 1354 1426 1434 1450 2859 2926 2941 3007 3022", "to_the_nearest_spectators_Å": ["H7–H(l) 1.97", "H6–H(l) 1.99", "O8–H(l) 2.44"], "structure_Å": "C1 0.00 0.00 3.99; H2 0.15 0.61 4.89; H3 0.27 -1.04 4.23; H4 -1.07 0.03 3.72; C5 0.88 0.54 2.88; H6 0.68 1.61 2.69; H7 1.94 0.47 3.19; O8 0.72 -0.19 1.65; Ru(s) -0.63 0.20 -0.04; Ru(s) 1.97 0.21 -0.06; H(l) 2.68 -1.22 2.48; H(l) -1.29 1.78 2.50; H(l) -0.78 -1.96 2.38"}, "run_times": ["a search for a fragment's layers with the learned potential PET-MAD (124 atoms): 1,843 s on 16 vCPUs (AMD EPYC).", "anneals by molecular dynamics, and relaxations with a learned potential, and not DFT (94 atoms): 102 s on one shared H100.", "relaxations with a learned potential, and not DFT, 2 runs (94 to 102 atoms): 1 to 2 s each on one shared H100.", "rev-vdW-DF2 relaxation of a slab in our DFT code, 9 runs (94 to 102 atoms): 94 to 328 s each on 16 vCPUs (AMD EPYC, Intel Xeon).", "rev-vdW-DF2 single point on a slab in our DFT code, with a search for lower electronic states, 4 runs (94 to 102 atoms): 31 to 605 s each on 16 vCPUs (AMD EPYC, Intel Xeon).", "a search for a fragment's poses with the learned potential PET-MAD (72 atoms): 322 s on 16 vCPUs (AMD EPYC).", "a search for a fragment's poses among spectators with the learned potential PET-MAD (102 atoms): 384 s on 16 vCPUs (AMD EPYC).", "r²SCAN+rVV10 single point on a slab in our DFT code, with a search for lower electronic states, 2 runs (94 to 102 atoms): 135 to 485 s each on 16 vCPUs (AMD EPYC, Intel Xeon).", "optB88-vdW single point on a slab in our DFT code, with a search for lower electronic states, 2 runs (94 to 102 atoms): 50 to 70 s each on 16 vCPUs (AMD EPYC).", "RPBE single point on a slab in our DFT code, with a search for lower electronic states, 2 runs (94 to 102 atoms): 39 to 176 s each on 16 vCPUs (AMD EPYC, Intel Xeon).", "rev-vdW-DF2 force constants of an adsorbate by finite differences in our DFT code, 2 runs (102 atoms): 580 to 674 s each on 16 vCPUs (AMD EPYC, Intel Xeon)."]}